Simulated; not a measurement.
{"formula": "K3NaTl4Br8", "space_group": "R-3m", "property": "orbital make-up of the electronic states", "method": {"name": "r²SCAN+rVV10, with Löwdin's projections of the states", "program": "our DFT code", "known_error": "In our tests on 61 crystals, our DFT code and VASP agreed within 0.05 eV on a centre and 1 point on a share nine times in ten, but another choice of orbitals often changes a share by 10 to 60% of itself, and typically moves a centre by 0.1 eV, or by 0.3 for an early metal's d and 0.7 for a metal's p."}, "notes": ["Our DFT code projects the states on free atoms' orbitals, made orthogonal by Löwdin's method, and our own script averages over energy, so counts and shares are approximate.", "A shell's centre is the mean energy of the middle 80% of its filled states, over all its element's atoms, and its marks are the means around their 10% and 90% points. Its count includes its share of the bonds, so a formally empty shell has one too.", "Energies are from the valence-band top, and states are counted down to −17 eV. A shell may have gaps between its marks, so its centre is a mean and needn't be a level. Weight in a distant band can pull a mark far out, and the centre too.", "The shares of the highest filled and the lowest empty state are means over any states that are degenerate with them. Those within 0.3 eV can differ, since a flatter band nearby can outweigh that state.", "The rest of the states lies in shells that aren't named, such as most elements' outer s, or in no orbital, as between the atoms. Most metals' empty p shells aren't projected on, so their neighbours' counts and shares take in part of that weight.", "These states are calculated without spin–orbit coupling, which would split Br 4p and Tl 6p.", "The remaining notes are on the crystal's structure and ground state.", "Without spin–orbit coupling, the gap in r²SCAN+rVV10 of a halide of Tl or Pb is typically about 10% too narrow.", "With spin–orbit coupling a gap in r²SCAN+rVV10 is usually too narrow, so it needn't be nearer the real one than the gap without."], "values": {"filled_shells": {"K 3p": {"electrons_per_atom": 6.0, "centre_eV": -12.25, "lower_mark_eV": -12.4, "upper_mark_eV": -12.2}, "Tl 6s": {"electrons_per_atom": 1.9, "centre_eV": -3.46, "lower_mark_eV": -4.5, "upper_mark_eV": -0.3}, "Tl 6p": {"electrons_per_atom": 0.8, "centre_eV": null, "lower_mark_eV": null, "upper_mark_eV": -1.5}, "Br 4p": {"electrons_per_atom": 5.6, "centre_eV": -1.51, "lower_mark_eV": -2.6, "upper_mark_eV": -0.6}}, "shares_within_0.3_eV_of_the_valence_band_top_percent": {"Br 4p": 70, "Tl 6s": 27, "the rest": 2}, "shares_within_0.3_eV_of_the_conduction_band_bottom_percent": {"Tl 6p": 71, "Br 4p": 9, "the rest": 20}, "shares_of_the_highest_filled_state_percent": {"Br 4p": 74, "Tl 6s": 25, "the rest": 1}, "shares_of_the_lowest_empty_state_percent": {"Tl 6p": 61, "the rest": 38}}, "structure": {"cell": {"a": 9.127, "c": 22.898}, "sites": [["K", "9d", 0.5, 0, 0.5], ["Na", "3b", 0, 0, 0.5], ["Tl", "3a", 0, 0, 0], ["Tl", "9e", 0.5, 0, 0], ["Br", "6c", 0, 0, 0.2474], ["Br", "18h", 0.1606, 0.8394, 0.5779]], "relaxed_in": "r²SCAN+rVV10", "starting_structure": "a calculated one from the Alexandria database"}, "ground_state": {"method": "r²SCAN+rVV10", "program": "our DFT code", "energy_above_hull_meV_per_atom": 30, "magnetic_order": "none"}, "notes_on_the_results": {"notes": ["Part of Tl 6p lies far down, among the s bands, which pull its lower mark down to −13.8 eV, and can pull its centre too, which comes out at −3.68 eV, so neither is given as a value.", "The highest energy at which K 3p holds most of the states is −12.14 eV, and the next band begins 1.85 eV above that."]}, "run_times": {"this_property": ["Our DFT code, r²SCAN+rVV10 single point with density of states (16 atoms, 4×4×4 k-mesh, 8×8×8 k-mesh for the density of states): 36 s on 16 vCPUs (Intel Xeon)."]}}